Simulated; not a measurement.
{"formula": "BaPtSi", "space_group": "P2_13", "property": "core-level shift in X-ray photoemission", "of": {"line": "Ba 3d", "reference": "barium, in space group 229"}, "method": {"name": "r²SCAN without spin–orbit coupling, with a core electron lifted to the Fermi level on one atom in a supercell of 24 atoms, and the valence electrons relaxed (ΔSCF). Our own script subtracts the reference crystal's result", "program": "VASP 6.6.1", "known_error": "In our tests on 43 lines of metals it missed the measured shifts by 0.3 eV on average, and Pd's and Pt's in intermetallics were about 0.6 too high."}, "notes": ["A positive shift is a higher binding energy than the reference's. The initial-state part is from the level's depth in the ground state, and the screening part is positive where the hole is screened less well than in the reference. Satellites, vibrations and surfaces are left out.", "The level's depth is from the crystal's own cell, and the screening part from two runs of the supercell with the same settings, with the hole and without. There the hole's atom is a species of its own, and the others may have softer PAW files.", "The reference was calculated at its measured structure."], "structure": {"cell": {"a": 6.677}, "sites": [["Ba", "4a", 0.3634, 0.3634, 0.3634], ["Pt", "4a", 0.0944, 0.0944, 0.0944], ["Si", "4a", 0.6528, 0.6528, 0.6528]], "relaxed_in": "r²SCAN", "starting_structure": "a calculated one from the Materials Project"}, "values": {"binding_energy_from_the_fermi_level_eV": 779.67, "binding_energy_shift_eV": -0.83, "initial_state_part_eV": -1.39, "screening_part_eV": 0.56, "counted_from": "the Fermi level", "reference_counted_from": "the Fermi level"}, "ground_state": {"method": "r²SCAN", "program": "our DFT code", "energy_above_hull_meV_per_atom": 0, "magnetic_order": "none"}, "run_times": {"this_property": ["VASP, r²SCAN ground state with its core levels, 2 runs: 29 s (1 atom, 15×15×15 k-mesh) and 97 s (12 atoms, 432 k-points) on 16 vCPUs.", "VASP, r²SCAN ΔSCF core-level binding energy from a ground state and a core-hole run, 2 runs: 4.1 min (24 atoms, 4×4×4 k-mesh) and 5.8 min (27 atoms, 3×3×3 k-mesh) on 16 vCPUs (AMD EPYC).", "Together these used 3.2 vCPU-hours.", "Its runs, timed or not, include those on its reference."]}}